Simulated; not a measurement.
{"formula": "CaGe2O5", "space_group": "C2/c", "property": "point defect", "of": {"defect": "O vacancy", "site": ["O", "4e", 0, 0.0689, 0.25]}, "method": {"name": "HSE06 supercell at one k-point, with the atoms held where r²SCAN left them after a search in PBEsol, and corrected for its size", "program": "VASP 6.6.1, with our DFT code for the band gap and the permittivities, and pydefect 0.10.1 for the correction", "known_error": "Seven anion vacancies' levels were 0.5 eV from measured ones on average."}, "notes": ["The remaining notes are on the crystal's structure and ground state.", "A measured crystal that otherwise matches it is reported with a distortion to a lower symmetry, which the calculated one lacks.", "The gap in r²SCAN is typically 20 to 30% too narrow, by our tests."], "caution": "Some of these results are doubtful; see the notes after them.", "structure": {"cell": {"a": 6.558, "b": 8.786, "c": 6.887, "beta": 113.21}, "sites": [["Ca", "4e", 0, 0.3291, 0.25], ["Ge", "4a", 0, 0, 0], ["Ge", "4e", 0, 0.685, 0.25], ["O", "4e", 0, 0.0689, 0.25], ["O", "8f", 0.1055, 0.202, 0.6017], ["O", "8f", 0.1934, 0.44, 0.9267]], "relaxed_in": "r²SCAN", "starting_structure": "a calculated one from the Materials Project"}, "values": {"host_band_gap_eV": 4.63, "stable_charges": [2, 0, -2], "further_charges_may_be_stable": true, "transition_levels": [{"charges": "+2/0", "above_valence_band_eV": 3.03, "below_conduction_band_eV": 1.6}, {"charges": "0/-2", "above_valence_band_eV": 4.12, "below_conduction_band_eV": 0.51}]}, "ground_state": {"method": "r²SCAN", "program": "our DFT code", "energy_above_hull_meV_per_atom": 0, "magnetic_order": "none"}, "notes_on_the_results": {"notes": ["Charges from +2 to −2 were calculated, in a supercell of 80 atoms whose images lie 9.8 Å apart. There, at one mean-value k-point, away from Γ, VASP relaxed 15 defect structures with PBEsol, and then, with r²SCAN, the best at each charge that the defect held. A relaxation stops, often at its first step in the second functional, once it is predicted to gain under 4 meV more in the first or 8 meV in the second, and that gain is counted. One that runs out of steps may have up to 50 meV left. The size correction (after Kumagai and Oba) uses a static permittivity of 10.7 to 12.2 by axis. Of three sites it is on the one that is lowest at a charge of +2, by 0.02 and 1.13 eV in PBEsol. Its other charges were started only there, and on another site its levels may differ.", "VASP then ran HSE06 on five of the defect's structures and on the perfect cell, with the atoms held. Those are the states that were stable in r²SCAN or might become so, and the hybrid hasn't tested any other charge. The valence-band top is the perfect cell's highest level, moved by r²SCAN's step from its k-point to the true top, and the gap of 4.6 eV is HSE06's by our DFT code.", "As the Fermi level rises through the gap, the defect's charge seems to go from +2 to 0, then −2. (+2/0) lies 3.03 eV above the valence-band top and 1.60 eV below the conduction-band bottom. It takes more than one electron at once (negative U), and there the charge +1 lies 0.15 eV higher. (0/−2) lies 4.12 eV above the valence-band top and 0.51 eV below the conduction-band bottom. It takes more than one electron at once, but there the charge −1 lies 0.06 eV higher, so near that a negative U isn't shown.", "Counting from the valence-band top, the study from r²SCAN's energies, in the same gap, has (+2/0) at 2.90 eV; (0/−2) at 4.13 eV.", "At a charge of +2, its 2 nearest Ge (at first 1.82 Å away) move about 0.3 Å outwards. At a charge of 0, its 2 nearest Ge (at first 1.82 Å away) move about 0.15 Å inwards. At a charge of −2, its 2 nearest Ge (at first 1.82 Å away) move about 0.1 Å inwards.", "The study in r²SCAN has these doubts, which the hybrid hasn't tested. A separate search, for the crystal's neutral vacancies, which our DFT code relaxed from a learned potential's guesses, found this defect lower, with a formation energy at the valence-band top of 1.12 eV at a charge of 0, though perhaps on another site. So a stable charge or a level may be missing or wrong here.", "HSE06 often makes so wide a gap too narrow, by a few tenths of an eV or, in the widest, by over 2 eV, so levels may lie further from one edge or both than is given, and one just inside the true gap may be missed.", "Another form of this crystal is 2 meV per atom lower, so this one may be unstable to a distortion that this supercell can't hold."]}, "run_times": {"this_property": ["Our DFT code, r²SCAN single point (16 atoms, 48 k-points): 11 s on 4 vCPUs (Intel Xeon).", "Our DFT code, HSE06 single point with band energies (16 atoms, 30 k-points, bands at 1 k-point): 35 s on 16 vCPUs (Intel Xeon).", "Our DFT code, r²SCAN single point with band energies (16 atoms, 135 k-points, bands at 4 k-points): 22 s on 4 vCPUs (Intel Xeon).", "Our DFT code, r²SCAN DFPT Γ-point phonons, permittivity and Born charges with their ground state (16 atoms, 48 k-points, further k-points of its own for the field's response): 35 s on 16 vCPUs (AMD EPYC).", "pydefect, finite-size charge corrections, 20 runs: 2 to 5 s each on 4 vCPUs (AMD EPYC), summing to 67 s.", "Its runs, timed or not, include those on the perfect crystal, and the semilocal search for the defect's structures."]}}